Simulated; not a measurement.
{"formula": "MnFeAl4", "space_group": "P4/mmm", "property": "orbital make-up of the electronic states", "method": {"name": "r²SCAN, with Löwdin's projections of the states", "program": "our DFT code", "known_error": "In our tests on 61 crystals, our DFT code and VASP agreed within 0.05 eV on a centre and 1 point on a share nine times in ten, but another choice of orbitals often changes a share by 10 to 60% of itself, and typically moves a centre by 0.1 eV, or by 0.3 for an early metal's d and 0.7 for a metal's p."}, "notes": ["Our DFT code projects the states on free atoms' orbitals, made orthogonal by Löwdin's method, and our own script averages over energy, so counts and shares are approximate.", "A shell's centre is the mean energy of the middle 80% of its filled states, over all its element's atoms, and its marks are the means around their 10% and 90% points. Its count includes its share of the bonds, so a formally empty shell has one too.", "Energies are from the Fermi level, and states are counted down to −12 eV, or −17 for Al 3p. A shell may have gaps between its marks, so its centre is a mean and needn't be a level. Weight in a distant band can pull a mark far out, and the centre too.", "Densities of states are of both spins, and are converged to about 5%, except beside narrow peaks and in dips. Those at the Fermi level are averaged over about 0.1 eV, so beside a steep edge they take in its tail.", "The rest of the states lies in shells that aren't named, such as most elements' outer s, or in no orbital, as between the atoms. Most metals' empty p shells aren't projected on, so their neighbours' counts and shares take in part of that weight.", "The remaining notes are on the crystal's structure and ground state.", "r²SCAN puts the magnetic metals Cr, Fe and Co too low in energy beside many of their compounds, so one that has been made can seem unstable, most of all where that element is among its competing phases.", "r²SCAN can give a metal moments that are too large, or that the real one lacks, and can choose the wrong order."], "structure": {"cell": {"a": 3.03, "c": 8.708}, "sites": [["Mn", "1a", 0, 0, 0], ["Fe", "1d", 0.5, 0.5, 0.5], ["Al", "2g", 0, 0, 0.3519], ["Al", "2h", 0.5, 0.5, 0.1649]], "relaxed_in": "r²SCAN", "starting_structure": "a calculated one from the Open Quantum Materials Database"}, "values": {"filled_shells": {"Mn 3d": {"electrons_per_atom": 5.9, "centre_eV": -2.5, "lower_mark_eV": -4.4, "upper_mark_eV": -0.8}, "Fe 3d": {"electrons_per_atom": 7.1, "centre_eV": -1.89, "lower_mark_eV": -3.8, "upper_mark_eV": -0.9}, "Al 3p": {"electrons_per_atom": 2.3, "centre_eV": -4.29, "lower_mark_eV": -8.6, "upper_mark_eV": -1.1}}, "states_at_the_fermi_level_per_eV_per_atom": 0.21, "mean_states_per_eV_per_atom_in_ranges_from_the_fermi_level": {"−1.5 to 0 eV": 0.68, "−0.3 to 0 eV": 0.21, "0 to 0.3 eV": 0.2, "0 to 1.5 eV": 0.44}, "shares_at_the_fermi_level_percent": {"Mn 3d": 45, "Al 3p": 28, "Fe 3d": 12, "the rest": 14}, "states_at_the_fermi_level_per_eV_per_atom_of_its_element": {"Mn 3d": 0.56, "Fe 3d": 0.15, "Al 3p": 0.088}}, "ground_state": {"method": "r²SCAN", "program": "our DFT code", "energy_above_hull_meV_per_atom": 35, "magnetic_order": "antiferromagnetic"}, "notes_on_the_results": {"notes": ["Within 1.5 eV of the Fermi level the density of states, per eV and atom and averaged over about 0.1 eV, is highest (1.22) at −0.85 eV. It stays above half of that from −2.98 to −0.68 eV. Within 1.5 eV of the Fermi level it is lowest (0.18) at +0.25 eV."]}, "run_times": {"this_property": ["Our DFT code, r²SCAN single point with density of states (24 atoms, 192 k-points, 900-point k-mesh for the density of states, spin-polarised): 38 s on 16 vCPUs (AMD EPYC)."]}}